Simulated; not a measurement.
{"formula": "ScTeSe", "space_group": "Cmcm", "property": "optical response and colour of a metal", "method": {"name": "r²SCAN+rVV10", "program": "dft", "known_error": "In our tests on 21 metals, its reflectance near 633 nm missed the measured one by 4 percentage points in the median, but by 19 to 28 in copper, TiN and AuAl₂, and in an earlier test by 38 in VN."}, "notes": ["The spectrum is that of independent particles, without local fields or spin–orbit coupling. The free electrons' damping isn't calculated, but taken as 0.1 eV. The transitions between bands are smeared by 0.1 eV, and their lifetimes, which would smooth peaks and dips, are left out.", "A reflectance is a flat surface's at normal incidence, and the colour is that of its mirror reflection in daylight. They and ε are means over polarisations. The film is free-standing and has that mean ε, and the sunlight is AM1.5G. The sphere is far smaller than the wavelength, and a value for a range is a mean over photon energy. The dip is the lowest clear local minimum from 390 to 750 nm, and its place is only rough.", "The lowest plasmon is taken as the first energy at which ε₁ rises through zero with an ε₂ under 2, or under 5 if that zero is sharp. The strongest peak of energy loss can lie far higher."], "caution": "Some of these results are doubtful; see the notes after them.", "values": {"unscreened_plasma_energy_of_free_electrons_eV": 3.52, "least_unscreened_plasma_energy_over_polarisations_eV": 1.18, "polarisation_of_plasmon_and_onset": "along c", "lowest_plasmon_eV": 1.47, "interband_onset_eV": 0.73, "width_of_clear_window_above_plasmon_eV": 0.0, "reflectance_percent": {"450 nm": 34, "550 nm": 37, "633 nm": 35, "650 nm": 34}, "permittivity_at_633_nm": {"ε1": 9.4, "ε2": 7.9}, "dip_in_reflectance": {"wavelength_nm": 410, "reflectance_percent": 31}, "interband_ε2": {"0.5 eV": 2.7, "0.75 eV": 1.1, "1 eV": 1.5, "1.25 eV": 2.1, "1.5 eV": 3.1, "2 eV": 8.2, "3 eV": 7.5, "5 eV": 7.7}, "colour_CIELAB": {"L*": 67, "a*": -4, "b*": 3, "C*": 5}, "sunlight_absorbed_by_an_opaque_piece_percent": 63, "daylight_through_a_10_nm_film_percent": 44, "width_of_hyperbolic_range_eV": 0.83, "absorption_of_a_small_sphere_in_water_um2_per_um3": {"400 to 700 nm": 13, "700 to 1350 nm": 5.9}, "mean_interband_ε2_from_800_to_2500_nm": 1.9}, "structure": {"cell": {"a": 4.023, "b": 14.558, "c": 5.429}, "sites": [["Sc", "4c", 0, 0.1854, 0.25], ["Te", "4c", 0, 0.5355, 0.25], ["Se", "4c", 0, 0.81, 0.25]], "relaxed_in": "r²SCAN+rVV10", "starting_structure": "a calculated one from the Alexandria database"}, "ground_state": {"method": "r²SCAN+rVV10", "program": "dft", "energy_above_hull_meV_per_atom": 68, "magnetic_order": "none"}, "notes_on_the_results": {"notes": ["The free electrons' plasma energy is 3.52 eV (1.2 along a, 1.3 along b and 5.8 along c). The plasmon is given for light polarised along c, where the crystal conducts best. With the transitions between bands, the lowest plasmon lies at 1.47 eV, where that polarisation's ε₁ rises through zero and ε₂, with the free electrons' part, is 3.5. With such a loss a zero counts only if its width is under a fifth of its energy, and this one's width is 0.21 eV, which depends on the assumed damping. By axis, the lowest plasmons are: none under 8 eV (a zero at 0.29 eV is too damped) along a, none under 8 eV (a zero at 0.35 eV is too damped) along b and 1.47 eV along c.", "Up to 8 eV, the mean ε₂ of the transitions between bands has local peaks of 3.0 at 0.4 eV, 8.9 at 2.2 eV and 10 at 4.1 eV. For light polarised along c, the ε₂ of the transitions between bands first reaches 1 at 0.73 eV. It is over 1 at the plasmon, so no clear window, in which it would stay under 1, opens there.", "At 633 nm, by axis, ε is 10 + 6.7i along a, 11 + 3.7i along b and 7.1 + 13i along c. Depending on the polarisation, it reflects 33% along a, 30% along b and 41% along c, a contrast of 11 points.", "Between 0.5 and 5 eV, a small sphere of it in water absorbs with its most prominent peak at 1.37 eV, where its cross-section for each volume is 16 μm² per μm³ and ε is −3.4 + 3.3i for the polarisation that absorbs most. By 5 eV that cross-section has risen further, to 50. The sphere's plasmon needs ε₁ near −3.5 and a small ε₂.", "From 0.54 eV to 1.37 eV the crystal is hyperbolic: ε₁ is negative for one polarisation and positive for another, and in both larger in size than ε₂. The loss matters least at 0.72 eV, where ε is 7.2 + 1.8i along a, 6.1 + 1.1i along b and −51 + 9.9i along c. Its lower end is set by the positive ε₁, and just beyond it ε is 3.4 + 3.6i along b. Its upper end is set by the negative ε₁, and just beyond it ε is −3.1 + 3.3i along c.", "Its free electrons move almost only along one direction. Such a metal often opens a gap by a Peierls distortion, which needs a larger cell or less symmetry than the relaxation allows."]}, "run_times": {"this_property": ["r²SCAN+rVV10 single point with independent-particle optics (6 atoms, 360 k-points, 55 empty bands): 24 min on 4 vCPUs (AMD EPYC)."]}}